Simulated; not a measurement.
{"film": "PtSi", "face": "PtSi(011)", "precursor": "Pt(CH2CHCH2)2", "co_reactants": ["SiCl4", "H2"], "about": "A calculated cycle of thermal atomic layer deposition (ALD), in growth on one face of the film itself, so it says nothing of nucleation on another material. Its values are calculated, and use a measurement only where they say so. The precursor and the process may never have been tried, and volatility wasn't calculated. * marks an adsorbed species, (g) a gas and (s) a solid. Formulas show which atoms are joined, and no multiple bonds.", "caveat": "In rev-vdW-DF2's tests of this slab with Cl, CO and an adatom, a finer k-mesh than the energies' moved an energy of adsorption by up to 0.02 eV (1.4%), and more held layers by 0.11 eV (9.7%), where the percentages are of those energies' mean size.", "series": ["Thermal ALD on PtSi(011) with SiCl4 and then H2, in which the metal's precursor changes", "Thermal ALD on PtSi(011) from Pt(CH2CHCH2)2, in which the co-reactant changes", "Thermal ALD from Pt(CH2CHCH2)2 and SiCl4 and then H2, in which the film or its face changes"], "conditions": "Pt(CH2CHCH2)2 at 10 Pa for 2 s, then SiCl4 at 100 Pa for 10 s, then H2 at 100 Pa for 10 s, each followed by 5 s in vacuum.", "method": {"slab": "The slab was cut from the crystal at rev-vdW-DF2's lattice (a = 5.657, b = 3.626, c = 5.967 Å), and is 8.2 Å thick, with its lowest 50% of atoms held and Si outermost. In rev-vdW-DF2 it had the lowest surface energy of 37 endings of 9 low-index faces that aren't polar, each in its smallest cell, at chemical potentials midway between those of the film's equilibria with its two neighbouring solids.", "dft": "Plane-wave PAW DFT in our DFT code. Each adsorbed fragment and each step was calculated alone on a slab about 11 to 14 Å wide. Learned potentials proposed poses and paths, and rev-vdW-DF2 gave the structures and the adsorbates' harmonic vibrations. r²SCAN+rVV10, optB88-vdW and RPBE are single points on those. optB88-vdW is close kin to rev-vdW-DF2, so their agreement shows little. RPBE has no dispersion, and can leave a molecule unbound on those structures, which acts as a false barrier to its landing, so its kinetics means little for bulky precursors.", "network": "The steps were listed by rule: the loss of each ligand, the scissions of small fragments, chosen transfers of H and of ligands, and the ways to volatile products. A step outside that list may be faster. A metal complex or silane that any of our cycles doses is taken only in the pose in which it lands, even where a step makes it on the face. Some have a form that is lower by 0.2 to about 2 eV, so such a step can be far too slow. A larger ligand breaks down only by the one or two routes that a rough search with the learned potential PET-MAD found easiest, and takes H in one order. That choice matters: for one Ru precursor, adding other cycles' carbon fragments cut the growth 7 to 600 times, and the precursor's own deposition thousands of times.", "rates": "Harmonic transition-state theory, on the adsorbates' own modes less a saddle's lowest, with those under 50 cm⁻¹ raised to that, and ideal gases with their full entropy. There's no tunnelling, and equivalent paths count once. Diffusion and a molecule's landing in its adsorbed state are assumed to have no barrier. An atom joins or leaves a solid, with no barrier, as a bare adatom. On a flat face a lone one usually lies well above the solid, so the last ligand may leave more easily at a real step or island. A metal atom can also do so with one of the face's O, as at a kink, and in a further run with one halogen. Either can give etching, which may or may not be real. Where DFT's layers of a compound film's own elements, or of Al or Zn, gather into islands, atoms also pass straight between those and the solids, which can speed etching as well as growth, though a step's values are a lone adatom's. Other atoms first have to leave theirs.", "simulation": "Our own mean-field rate equations, with 15 sites a nm² and nothing fitted to measurements, ran from the clean face for up to 100 cycles. Residues can go on building up for thousands, so even a growth that isn't marked as still changing may later fall, or stop. By-products never return, one with a metal, Si or B but no C or H leaves no faster than its vapour pressure in that functional allows (where it isn't also a reactant, and the calculated solids and 100 Pa of O2 can make it up; RPBE's is often many powers of ten above the others', and can give false etching), and the face keeps its structure. In a cycle, residues stay on top and block the face, and a solid that their chemical potentials favour is only noted. The precursor was also run by itself, on the steps that all its cycles on this face share, and once more with its metal's carbides, nitrides, oxides and phosphides free to grow and one atomic layer of the film within reach. Any carbon of its own can also become graphite, with no barrier, in a third such run, and in no other. In those three its own O, and its N except on a nitride, are crowded as its other fragments are. No other solid has a surface of its own, so the model can miss the growth of an oxide that ends a real window. The cycles ended sooner only where they repeated exactly, or were very slow to integrate. Any others are marked as still changing if their deposit varied by over 5% plus 0.005 atoms a nm² in the last 30, unless they swing. A swing's mean can depend on the time steps. The metal and each calculated compound of the film's two elements can grow, with no barrier to nucleation or to mixing, though a bare metal atom reaches a compound only through its pure solid, and one atomic layer of the earlier film can react in each cycle, or in the whole of a reactant's run by itself. Many windows rest on that depth. Pt2Si3 is left out, as it's unstable to PtSi and Si at 300 °C in all four functionals. Si or B that nothing takes up stays adsorbed, so its dose limits itself by assumption. Bare foreign adatoms that are under 1e-20 a site name no solid, unless the face also holds islands of them, or bare carbon chains. A gas whose solids weren't calculated is assumed to have another halide's vapour pressure: PtCl2 takes PtI2's. In rev-vdW-DF2 at 300 °C, 37 pairs of one metal's like chlorides, bromides and iodides, of which at least one was under 100 Pa, differed by a mean 0.8 powers of ten (6% of the free energy of vaporisation), and Mo's and Rh's fluorides by up to 4.", "crowding": "A fragment's binding weakens as in DFT's layers of it, or of one with the same two or more atoms other than H, and steeply beyond the densest, which a small cell can make too sharp for a large ligand. Any other, and NH3, is raised by the layer's spreading pressure times its van der Waals footprint, and if it's volatile by at most its binding. Any attraction in DFT's layers is left out, unless single atoms gather into islands. A gas with a calculated vapour pressure counts as volatile above 1e-4 Pa, a sharp switch that can itself start or stop the growth. Only this cycle's own layers lend their curves, so another cycle on this face may crowd the same fragment differently. A molecule that may lie on top of the layer takes almost no room, so one that evaporates slowly can pile up past a layer. A metal complex's saddle is raised as its reactants are, and any other by the mean of its two sides. There are no hydrogen bonds between unlike species, so NH3 and H2O are hindered too much. In 5678 of our rev-vdW-DF2 calculations of a fragment or a saddle in a layer of another, made after this rule was chosen, the mean rise was 0.52 eV, and 0.80 eV by this rule, whose mean error was 0.50 eV (77% of the rises' mean size). 40% of those layers were of O, CO, Cl or F, and 75% on pure metals. A full layer can jam, since a step's products need their whole size in it, which can give a false lack of growth. Growth can be very sensitive to those sizes: making one residue 7% smaller cut one cycle's a hundredfold, and giving fragments that differ only in H their own sizes, in place of one, moved some onsets by over 200 K, in several functionals alike. The model also assumes that H crowds only H, that bare metal atoms crowd only each other, that a co-reactant's own O, N, halogen, Si, B, Al or Zn species crowd only each other (but for O beside a halide or oxide precursor), and that all the rest crowd each other. In DFT's layers those groups do crowd each other. The assumption stands in for a real layer's defects and for reactions on top of it, so the groups' amounts can add up to more than a real face holds. One further run has a single group. Where a layer was calculated in two cells, and its lone fragment binds more strongly in the wider one than in the narrower, that gain is left out, as is any smaller repulsion."}, "checks_against_measurements": ["This model missed our pass mark against published processes (70% of each outcome right, and temperatures within 50 K, better than guessing their median and 75% in order). So did an earlier version, whose cases guided its changes. It ran at its own doses, on flat faces, and is fitted to no case, but wasn't built blind to any. Growth counted, self-limited or not, at any temperature that the paper tried, unless one foreign solid stayed favoured. The figures are rev-vdW-DF2's. Its new cases are too few for a pass. Of 6 processes that grew the metal, it grew it in 3, but all of those are just old cases with one more dose. In 6 that grew an oxide or a nitride, it grew no metal, but nothing else either. For 7 precursors, its temperatures of decomposition were a mean 219 K from the published ones (42% of the absolute temperature; +162 K with its sign), or 120 K (23%; +40 K) if their carbon can become graphite, against 85 K for guessing their median. Many of the published ones are only upper bounds, and one is disputed. On the old cases, which are no test of the changes, it grew the metal in 19 of the 24 that did (RPBE in 4, and rev-vdW-DF2 in 2 if every adsorbate crowds every other), and wrongly in 3 of the 11 that didn't. It was off by 78 K (16%; +58 K) in 18 lowest reported temperatures of growth, against 47 K for guessing, and by 267 K (50%; +255 K) in 8 of decomposition, or 126 K (24%; +37 K) with graphite, against 86 K. Temperatures outside 50 to 650 °C count as those ends, and without graphite 9 of the 15 precursors didn't decompose below 650 °C. Most of the processes that grew the metal burn the ligands of Ru, Rh or Ir, and none confirms the model's growth from a chloride, or of a silicide or an aluminide.", "Against the tabulated enthalpies of 26 whole reactions of 12 precursors (halides, carbonyls and RuO₄), for each molecule of precursor, the mean absolute error was 1.57 eV (47% of the mean size) in rev-vdW-DF2, 1.59 (47%) in r²SCAN+rVV10, 1.94 (57%) in optB88-vdW and 1.76 (52%) in RPBE. Every one was too far uphill in every method, so the methods' spread doesn't show this error. VASP repeated three of them in all but RPBE, and was a further 0.05 to 0.36 eV uphill (2% to 13% of the error). In rev-vdW-DF2, 93 differences between them of over 0.3 eV (5.1 on average) were 15% off, and 95% had the right sign. So rev-vdW-DF2 missed our pass mark (0.5 eV and 15%). For 3 that burn two precursors' ligands, the mean absolute error was 5.53 eV (8.9% of the mean size) in rev-vdW-DF2, 4.46 (7.1%) in r²SCAN+rVV10, 5.67 (9.1%) in optB88-vdW and 4.88 (7.8%) in RPBE. So rev-vdW-DF2 missed our pass mark (the same).", "Against 15 barriers of small molecules on Ru, Rh, Ir and NiAl, derived from measurements (three are those of functionals that match molecular beams, one of them RPBE), the mean absolute error was 0.41 eV (46% of the mean size) in rev-vdW-DF2, 0.50 (55%) in r²SCAN+rVV10, 0.35 (39%) in optB88-vdW and 0.16 (18%) in RPBE. On average rev-vdW-DF2 put the 7 from the gas 0.56 eV (77%) too low, the 5 splittings on the surface 0.29 eV (31%) too low and the 3 recombinations 0.28 eV (22%) too high. In rev-vdW-DF2, 29 differences between them of over 0.2 eV (0.87 on average) were 58% off, and 86% had the right sign. So rev-vdW-DF2 missed our pass mark (0.2 eV and 25%, with differences under 50% off and 85% right in sign). RPBE met it. Trends between faces are barely tested. No measured case had a halogen, a precursor or a large ligand, or was on Mo or a silicide.", "Against 9 binding energies of H, O and small molecules on Ru, Rh and Ir, derived from measurements, the mean absolute error was 0.33 eV (29% of the mean size) in rev-vdW-DF2, 0.49 (43%) in r²SCAN+rVV10, 0.33 (29%) in optB88-vdW and 0.29 (25%) in RPBE. In rev-vdW-DF2, all of them were too strong. RPBE's error is mostly that of NH₃ and two alkanes, which it binds too weakly or not at all. In rev-vdW-DF2, 7 differences between them of over 0.2 eV (0.61 on average) were 25% off, and 100% had the right sign. So rev-vdW-DF2 missed our pass mark (0.2 eV and 25%, with differences under 50% off and 85% right in sign). Trends between faces are barely tested. No measured case had a halogen, a precursor or a large ligand, or was on Mo or a compound."], "this_network": {"fragments": 56, "steps": {"with a saddle": 76, "with no saddle on their lowest proposed path": 3, "with an estimated top": 1, "dropped, since a fragment of theirs falls apart by itself": 1}, "layers": 13}, "how_steps_are_given": "Each functional's list is the reaction energy and the barrier (electronic, in eV), and log10 of the rate constant per second at 200, 300 and 400 °C. All are for the bare face, and count from reactants that lie apart, so crowding changes them. A rate is the constant times each reactant's coverage, and a landing's is for one site at its dose's pressure. The bonds and the prefactor are rev-vdW-DF2's, and the prefactor goes with the electronic barrier at 300 °C. The lists of fastest steps rank only scissions, chosen transfers and desorption, and not additions or most other reverse steps, which may be faster.", "cycle": {"simulation": "rev-vdW-DF2's at 300 °C", "outcome": "self-limited growth, off the film's composition, with solid C favoured", "its last cycle's balance for each Pt atom, to two figures, without traces but with side reactions, which an endless supply of gas can make huge": "Pt(CH2CHCH2)2(g) + H2(g) → Pt(s) + 2 CH3CHCH2(g)", "route": "One closed route along that cycle's net flows, for one unit of Pt. Others run beside it, so its net reaction needn't be the balance. On balance this route takes up no SiCl4.", "net": {"reaction": "Pt(CH2CHCH2)2(g) + H2(g) → Pt(s) + 2 CH3CHCH2(g)", "electronic energy, and free energy at 200, 300 and 400 °C with each gas at 1 bar, in eV": {"rev-vdW-DF2": [-1.93, -2.06, -2.12, -2.18], "r²SCAN+rVV10": [-2.04, -2.17, -2.23, -2.29], "optB88-vdW": [-1.96, -2.09, -2.16, -2.21], "RPBE": [-1.71, -1.84, -1.9, -1.96]}, "agreement": "The functionals agree on the sign at 300 °C, where they differ by up to 0.33 eV, or 16% of its mean size.", "by_other_methods": {"about": "Enthalpy at 298 K, partly from measurement. The gases and the solid's free atoms are in each method, in Gaussians, with rev-vdW-DF2's vibrations. The atoms condense by their elements' measured enthalpies of sublimation (CRC Handbook, 2000), and a compound forms from its elements in rev-vdW-DF2. It has no spin–orbit coupling, whose lowering of a heavy atom would put deposition further downhill. No rate or simulation uses it. Against the tabulated enthalpies of 12 reductions of gaseous halides and oxides by H₂, the mean absolute error was 0.46 eV (20% of the mean size) in ωB97M-V, 0.55 (23%) in ωB97M(2) and 0.35 (15%) in CCSD(T). So ωB97M-V missed our pass mark (0.5 eV and 15%). On the 26 reactions by which the slabs' methods were checked, the mean absolute error was 0.72 eV (21% of the mean size) in ωB97M-V, 0.85 (25%) in ωB97M(2) and 0.32 (9.4%) in CCSD(T). On the 3 that burn ligands, the mean absolute error was 1.68 eV (2.7% of the mean size) in ωB97M-V, 1.68 (2.7%) in ωB97M(2) and 0.32 (2.1%) in CCSD(T) (on the 1 that gave a value). No scored case had Rh or Ir.", "enthalpy_at_25_°C_eV": {"CCSD(T)": -1.95, "ωB97M-V": -2.32, "ωB97M(2)": -1.83}}}, "doses": [{"dose": "Pt(CH2CHCH2)2", "sum": "Pt(CH2CHCH2)2(g) → Pt(s) + CH3CHCH2(g) + CH2CHCH*", "steps": [{"step": "Pt(CH2CHCH2)2(g) → Pt(CH2CHCH2)2*", "rev-vdW-DF2": [-3.88, 0.0, 3.7, 3.6, 3.6], "r²SCAN+rVV10": [-4.45, 0.0, 3.7, 3.6, 3.6], "optB88-vdW": [-3.94, 0.0, 3.7, 3.6, 3.6], "RPBE": [-2.41, 0.0, 3.7, 3.6, 3.6]}, {"step": "Pt(CH2CHCH2)2* → Pt(CH2CHCH2)(CH2CHCH)* + H*", "rev-vdW-DF2": [-0.28, 0.97, 3.6, 5.2, 6.3], "r²SCAN+rVV10": [-0.48, 1.0, 3.3, 4.9, 6.0], "optB88-vdW": [-0.22, 1.03, 3.0, 4.6, 5.8], "RPBE": [-0.2, 0.95, 3.9, 5.4, 6.4], "bonds_at_the_saddle": "C–H 1.72 Å", "log10_prefactor": 13.7}, {"step": "Pt(CH2CHCH2)(CH2CHCH)* → Pt(CH2CHCH2)* + CH2CHCH*", "rev-vdW-DF2": [-0.19, 0.36, 9.1, 9.8, 10.2], "r²SCAN+rVV10": [-0.26, 0.44, 8.3, 9.1, 9.7], "optB88-vdW": [-0.2, 0.37, 9.1, 9.8, 10.2], "RPBE": [-0.34, 0.44, 8.3, 9.1, 9.7], "bonds_at_the_saddle": "Pt–C 2.47 Å", "log10_prefactor": 13.0}, {"step": "Pt(CH2CHCH2)* → Pt* + CH2CHCH2*", "rev-vdW-DF2": [0.33, 0.5, 7.4, 8.3, 8.9], "r²SCAN+rVV10": [0.31, 0.51, 7.2, 8.1, 8.7], "optB88-vdW": [0.36, 0.52, 7.2, 8.1, 8.7], "RPBE": [0.4, 0.54, 6.9, 7.9, 8.5], "bonds_at_the_saddle": "Pt–C 2.71 Å", "log10_prefactor": 12.6}, {"step": "CH2CHCH2* + H* → CH3CHCH2*", "note": "Its lowest proposed path had no saddle. Any further barrier is the height of a pose on that path over the lowest one.", "rev-vdW-DF2": [0.04, 1.15, 1.0, 3.2, 4.7], "r²SCAN+rVV10": [0.19, 1.4, -1.7, 1.0, 2.8], "optB88-vdW": [-0.03, 1.09, 1.6, 3.6, 5.1], "RPBE": [-0.14, 0.97, 2.9, 4.8, 6.1], "log10_prefactor": 13.2}, {"step": "CH3CHCH2* → CH3CHCH2(g)", "rev-vdW-DF2": [1.72, 1.72, 0.3, 3.3, 5.4], "r²SCAN+rVV10": [2.05, 2.05, -3.2, 0.4, 3.0], "optB88-vdW": [1.71, 1.71, 0.4, 3.5, 5.6], "RPBE": [1.1, 1.1, 7.0, 8.9, 10.2], "log10_prefactor": 18.5}, {"step": "Pt* → Pt(s)", "reaction_energy_eV": {"rev-vdW-DF2": -0.51, "r²SCAN+rVV10": -0.51, "optB88-vdW": -0.49, "RPBE": -0.42}}]}, {"dose": "H2", "sum": "CH2CHCH* + H2(g) → CH3CHCH2(g)", "steps": [{"step": "H2(g) → H2*", "rev-vdW-DF2": [-0.05, 0.0, 5.8, 5.7, 5.7], "r²SCAN+rVV10": [-0.05, 0.0, 5.8, 5.7, 5.7], "optB88-vdW": [-0.07, 0.0, 5.8, 5.7, 5.7], "RPBE": [0.01, 0.01, 5.8, 5.7, 5.7]}, {"step": "H2* → 2 H*", "rev-vdW-DF2": [-1.23, 0.43, 6.1, 6.7, 7.1], "r²SCAN+rVV10": [-1.59, 0.31, 7.4, 7.8, 8.0], "optB88-vdW": [-1.2, 0.5, 5.3, 6.1, 6.6], "RPBE": [-1.2, 0.5, 5.4, 6.1, 6.6], "bonds_at_the_saddle": "H–H 0.98 Å", "log10_prefactor": 10.5}, {"step": "CH2CHCH* + H* → CH2CHCH2*", "rev-vdW-DF2": [0.36, 1.46, -2.1, 0.5, 2.3], "r²SCAN+rVV10": [0.49, 1.66, -4.3, -1.3, 0.8], "optB88-vdW": [0.44, 1.54, -3.0, -0.3, 1.7], "RPBE": [0.53, 1.58, -3.4, -0.6, 1.4], "bonds_at_the_saddle": "C–H 1.41 Å", "log10_prefactor": 13.3}, {"step": "CH2CHCH2* + H* → CH3CHCH2*", "values": "as above"}, {"step": "CH3CHCH2* → CH3CHCH2(g)", "values": "as above"}]}]}, "competing_reactions": {"fastest_steps_of_each_reactant_and_ligand": {"Pt(CH2CHCH2)2*": [{"step": "Pt(CH2CHCH2)2* → Pt(CH2CHCH2)* + CH2CHCH2*", "rev-vdW-DF2": [-0.12, 0.56, 7.4, 8.4, 9.1], "r²SCAN+rVV10": [-0.24, 0.57, 7.3, 8.3, 9.0], "optB88-vdW": [0.02, 0.51, 7.9, 8.8, 9.5], "RPBE": [0.0, 0.4, 9.1, 9.9, 10.4], "bonds_at_the_saddle": "Pt–C 3.05 Å", "log10_prefactor": 13.3}, {"step": "Pt(CH2CHCH2)2* → Pt(CH2CHCH2)(CH2CHCH)* + H*", "values": "as above"}, {"step": "Pt(CH2CHCH2)2* + H* → Pt(CH2CHCH2)* + CH3CHCH2*", "note": "Its top is the highest of several saddles.", "rev-vdW-DF2": [-0.08, -6.2, -2.9, -0.6], "r²SCAN+rVV10": [-0.05, 2.05, -8.1, -4.5, -1.9], "optB88-vdW": [-0.01, 1.9, -6.5, -3.1, -0.8], "RPBE": [-0.14, 1.94, -6.9, -3.5, -1.0], "bonds_at_the_saddle": "Pt–C 2.31 Å, C–H 1.50 Å", "log10_prefactor": 13.6}, {"step": "Pt(CH2CHCH2)2* → Pt(CH2CHCH2)2(g)", "rev-vdW-DF2": [3.88, 3.88, -22.7, -15.7, -10.8], "r²SCAN+rVV10": [4.45, 4.45, -28.8, -20.7, -15.0], "optB88-vdW": [3.94, 3.94, -23.3, -16.2, -11.2], "RPBE": [2.41, 2.41, -7.1, -2.8, 0.2], "log10_prefactor": 18.4}], "SiCl4*": [{"step": "SiCl4* → SiCl4(g)", "rev-vdW-DF2": [0.39, 0.39, 12.2, 12.7, 13.0], "r²SCAN+rVV10": [0.44, 0.44, 11.6, 12.2, 12.6], "optB88-vdW": [0.51, 0.51, 10.9, 11.6, 12.1], "RPBE": [-0.24, 0.0, 13.0, 13.1, 13.1], "log10_prefactor": 16.1}, {"step": "SiCl4* → SiCl3* + Cl*", "rev-vdW-DF2": [-1.49, 0.52, 6.9, 7.8, 8.5], "r²SCAN+rVV10": [-1.73, 0.56, 6.5, 7.5, 8.2], "optB88-vdW": [-1.45, 0.54, 6.6, 7.6, 8.3], "RPBE": [-1.35, 0.79, 4.0, 5.5, 6.5], "bonds_at_the_saddle": "Si–Cl 2.13 Å", "log10_prefactor": 12.4}], "H2*": [{"step": "H2* → H2(g)", "rev-vdW-DF2": [0.05, 0.05, 11.8, 11.7, 11.6], "r²SCAN+rVV10": [0.05, 0.05, 11.8, 11.8, 11.7], "optB88-vdW": [0.07, 0.07, 11.6, 11.5, 11.5], "RPBE": [-0.01, 0.0, 12.4, 12.3, 12.1], "log10_prefactor": 12.2}, {"step": "H2* → 2 H*", "values": "as above"}], "CH2CHCH2*": [{"step": "CH2CHCH2* → CH2CHCH* + H*", "rev-vdW-DF2": [-0.36, 1.1, 3.0, 4.8, 6.1], "r²SCAN+rVV10": [-0.49, 1.17, 2.3, 4.2, 5.6], "optB88-vdW": [-0.44, 1.1, 3.1, 4.9, 6.1], "RPBE": [-0.53, 1.05, 3.6, 5.3, 6.5], "bonds_at_the_saddle": "C–H 1.41 Å", "log10_prefactor": 14.5}, {"step": "CH2CHCH2* → CH2CH* + CH2*", "rev-vdW-DF2": [0.85, 2.09, -7.3, -3.5, -0.8], "r²SCAN+rVV10": [0.88, 2.06, -6.9, -3.2, -0.5], "optB88-vdW": [0.74, 1.95, -5.8, -2.3, 0.2], "RPBE": [0.71, 1.87, -4.9, -1.5, 0.9], "bonds_at_the_saddle": "C–C 2.19 Å", "log10_prefactor": 14.9}]}, "the_precursor_alone": {"about": "One dose and purge of the precursor on the clean face at 400 °C, in rev-vdW-DF2's simulation.", "gases_given_off_less_taken_up_per_nm2": {"Pt(CH2CHCH2)2(g)": -4.4, "CH3CHCH2(g)": 2.2, "H2(g)": 1.5, "C2H2(g)": 0.0093, "C2H4(g)": 0.0067}, "left_on_each_nm2": {"CH2CHCH*": 5.1, "SiCH2CHCH2*": 1.6, "Pt*": 0.095}, "one_of_its_routes": "PtSi(s) + Pt(CH2CHCH2)2(g) → Pt2Si(s) + CH3CHCH2(g) + CH2CHCH*", "steps": [{"step": "Pt(CH2CHCH2)2(g) → Pt(CH2CHCH2)2*", "values": "as above"}, {"step": "Pt(CH2CHCH2)2* → Pt(CH2CHCH2)* + CH2CHCH2*", "values": "as above"}, {"step": "Pt(CH2CHCH2)* → Pt* + CH2CHCH2*", "values": "as above"}, {"step": "CH2CHCH2* → CH2CHCH* + H*", "values": "as above"}, {"step": "CH2CHCH2* + H* → CH3CHCH2*", "values": "as above"}, {"step": "CH3CHCH2* → CH3CHCH2(g)", "values": "as above"}, {"step": "Pt* → Pt(s)", "values": "as above"}, {"step": "2 PtSi(s) → Pt2Si(s) + Si*", "reaction_energy_eV": {"rev-vdW-DF2": 0.81, "r²SCAN+rVV10": 0.72, "optB88-vdW": 0.77, "RPBE": 0.7}}, {"step": "Pt(s) + Si* → PtSi(s)", "reaction_energy_eV": {"rev-vdW-DF2": -1.54, "r²SCAN+rVV10": -1.6, "optB88-vdW": -1.52, "RPBE": -1.53}}]}, "by_thermodynamics": {"about": "Each reactant's most favourable overall reaction by itself or with the film, whatever its rate, among the calculated solids and this network's gases, by rev-vdW-DF2's free energy at 300 °C.", "Pt(CH2CHCH2)2": {"reaction": "PtSi(s) + Pt(CH2CHCH2)2(g) → Pt2Si(s) + 7/2 C(s) + 5/2 CH4(g)", "electronic energy, and free energy at 200, 300 and 400 °C with each gas at 1 bar, in eV": {"rev-vdW-DF2": [-4.88, -5.68, -5.83, -5.97], "r²SCAN+rVV10": [-5.2, -5.99, -6.15, -6.29], "optB88-vdW": [-4.94, -5.74, -5.89, -6.04], "RPBE": [-4.13, -4.93, -5.08, -5.23]}, "agreement": "The functionals agree on the sign at 300 °C, where they differ by up to 1.07 eV, or 19% of its mean size."}, "SiCl4": "none", "H2": "none"}, "decomposition_in_the_gas": {"method": "Single points in Gaussian bases in our DFT code, on PBE0-D3(BJ) structures, for the single steps that a search with the learned potential OrbMol-v2 found likeliest. Saddles have transition-state theory's rates, and bonds that break without one a ceiling, from rejoining at every collision. The rates are for 10 Pa of the vapour in 100 Pa of N2, and are forward ones alone, so less is lost where the products rejoin. Surfaces, chains and routes of several steps aren't counted, and can be far faster. Against 5 measured rates of silanes' and aluminium alkyls' eliminations at high pressure, the rates were off by a mean factor of 18.1 in ωB97M-V, 19.8 in PBE0-D3(BJ) and 86.0 in r²SCAN-D4. As free-energy barriers, in ωB97M-V, 8 differences between them of over 0.2 eV (0.68 on average) were 29% off, and 100% had the right sign. So ωB97M-V missed our pass mark (tenfold, with differences under 50% off and 85% right in sign). No transition metal's rate was checked, nor the slowing at low pressure. These rates aren't in the simulation.", "Pt(CH2CHCH2)2": {"fastest_at_400_°C": "Pt(CH2CHCH2)2 → PtH(CH2CHCH2) + CH2CCH2", "log10 of a ceiling on the calculated channels' forward rate per second at 200, 300 and 400 °C": {"ωB97M-V": [-9.5, -4.4, -0.8], "PBE0-D3(BJ)": [-10.9, -5.5, -1.8], "r²SCAN-D4": [-9.6, -4.4, -0.8], "ωB97M(2)": [-11.7, -6.2, -2.3], "CCSD(T)": [-9.8, -4.7, -1.0]}}, "SiCl4": {"fastest_at_400_°C": "SiCl4 → SiCl3 + Cl", "log10 of a ceiling on the calculated channels' forward rate per second at 200, 300 and 400 °C": {"ωB97M-V": [-33.7, -25.2, -19.3], "PBE0-D3(BJ)": [-31.8, -23.6, -18.0], "r²SCAN-D4": [-31.6, -23.5, -17.9], "ωB97M(2)": [-33.3, -24.9, -19.1], "CCSD(T)": [-32.7, -24.4, -18.6]}}, "H2": {"fastest_at_400_°C": "H2 → 2 H", "log10 of a ceiling on the calculated channels' forward rate per second at 200, 300 and 400 °C": {"ωB97M-V": [-39.8, -31.6, -25.8], "PBE0-D3(BJ)": [-38.0, -30.1, -24.5], "r²SCAN-D4": [-39.4, -31.3, -25.6], "ωB97M(2)": [-39.8, -31.6, -25.8], "CCSD(T)": [-40.2, -31.9, -26.1]}}}}, "simulated_growth": {"about": "Simulated every 25 °C. Growth is the metal's atoms a nm² in the last cycle, and counts from 0.15. It's unlimited, as in chemical vapour deposition, if it's over 30 or if a dose of the precursor by itself still deposits over a quarter as much after 200 to 1,900 s of it, on the shared steps, which lack any traps or routes that this cycle's add. That deposit may then still be changing, by tenfold or more. What one reactant deposits otherwise is named at about that share, and etching is a net loss of the metal. Such rates assume an endless supply of gas. Self-limited growth needn't be saturated, since the cycle may clear the residues that stop a reactant by itself. A window is where growth is self-limited, the metal's share of the deposit is within 9 at.% of the film's, the precursor doesn't go on depositing with its residues, and no foreign solid is named. One is named only if it's favoured at the end of every dose (in unlimited growth, of the precursor's), among the elements and the incomplete set of compounds, nearly all binary, that were calculated. The face also has to hold over one atom a nm² of each of its foreign elements, even if only in whole ligands, so a solid may be favoured within a window too. Of several, the one that gains most for each of its atoms is named, though another may be more stable. All four functionals put every checked deposition from a halide, a carbonyl or RuO4 too far uphill, by about half of its enthalpy's mean size, so a lack of growth, or etching, may be false even where they agree.", "doubt": "Any metal from the precursor by itself grows at this compound face's rates, though it would soon cover the face, so such growth may be false. The precursor's carbon has no sink in the model's main runs, so any that stays shuts the face, and limits the growth by assumption. A lack of deposition by the precursor alone, or a window's upper end, is therefore no sign that it's stable. In the other limit, if its carbon can also become graphite with no barrier, which may be too easy, the precursor alone first goes on depositing at 450 °C in rev-vdW-DF2. Only bare C atoms and chains become graphite, so any other fragments can jam the face, and delay that by over 100 K. At 175 °C in rev-vdW-DF2; 225 °C in r²SCAN+rVV10, where no growth is given, Pt starts to deposit within 200 more cycles, though perhaps not as the pure film. A functional was run so long at one temperature at most, so growth may start late at others too. Near or below the simulated amounts of Pt*, DFT's layers rebuild the face or react, so their saturation is unsure, and a real face may go on reacting.", "rev-vdW-DF2": {"outcomes": {"50 to 175 °C": "no growth of PtSi", "200 to 250 °C": "self-limited growth, off the film's composition", "275 to 300 °C": "self-limited growth, off the film's composition, with solid C favoured", "325 to 450 °C": "self-limited growth, off the film's composition", "475 to 650 °C": "unlimited growth, off the film's composition, with solid C favoured"}, "°C": [100, 150, 200, 250, 300, 350, 400], "Pt in a cycle": [0, 0.033, 0.59, 2.6, 4.0, 3.9, 3.6], "Si in a cycle": [0, 0, 0, 0, 0, 0.0086, 0.066], "Pt from the precursor alone, with no sink for its carbon": [0, 0, 0, 0, 0, 0, 0.0081], "Pt from the precursor alone, if its residues can form solids, and its carbon graphite, with no barrier": [0, 0, 0, 0, 0, 0, 0.012], "still_changing_in_the_last_cycle": "150 °C", "earlier_cycles_that_did_grow_where_the_last_doesn't,_if_ten_or_more": {"175 °C": 23}, "C left in broken ligands by its first dose": [19, 20, 21, 22, 20, 20, 20], "at_175_°C_where_the_cycles_give_no_growth": {"left_on_each_nm2": {"Pt*": 13, "H*": 5.1, "Cl*": 5.1, "CH2CHCH*": 4.9}, "Pt in a cycle, as the mean of the last 20 of 200 more": 0.23, "most_limiting_step": "CH2CHCH2* + H* → CH3CHCH2*, in the dose and purge of Pt(CH2CHCH2)2. Its barrier on the bare face is 1.15 eV. Made ten times faster both ways, it raises the growth a few cycles later from 0.22 to 0.59, the most of 8 tried that pile up no residue. Over the last 20 of 200 more cycles the mean growth is 0.59 with that haste, and 0.23 without."}}, "r²SCAN+rVV10": {"outcomes": {"50 to 225 °C": "no growth of PtSi", "250 °C": "self-limited growth, off the film's composition", "275 to 425 °C": "self-limited growth, off the film's composition, with solid C favoured", "450 to 500 °C": "self-limited growth, off the film's composition", "525 to 650 °C": "unlimited growth, off the film's composition, with solid C favoured"}, "°C": [100, 150, 200, 250, 300, 350, 400], "Pt in a cycle": [0, 0.011, 0, 0.35, 1.2, 2.3, 2.5], "Si in a cycle": [0, 0.0053, 0, 0, 0, 0, 0], "Pt from the precursor alone, with no sink for its carbon": [0, 0, 0, 0, 0, 0, 0], "Pt from the precursor alone, if its residues can form solids, and its carbon graphite, with no barrier": [0, 0, 0, 0, 0, 0, 0], "still_changing_in_the_last_cycle": "200 °C", "earlier_cycles_that_did_grow_where_the_last_doesn't,_if_ten_or_more": {"225 °C": 14}, "C left in broken ligands by its first dose": [20, 22, 22, 23, 22, 21, 21], "at_225_°C_where_the_cycles_give_no_growth": {"left_on_each_nm2": {"Pt*": 8.3, "H*": 5.1, "Cl*": 5.1, "CH2CHCH*": 4.9}, "Pt in a cycle, as the mean of the last 20 of 200 more": 0.32, "most_limiting_step": "CH2CHCH2* + H* → CH3CHCH2*, in the dose and purge of Pt(CH2CHCH2)2. Its barrier on the bare face is 1.40 eV. Made ten times faster both ways, it raises the growth a few cycles later from 0.00059 to 0.14, the most of 8 tried that pile up no residue. Over the last 20 of 200 more cycles the mean growth is 0.74 with that haste, and 0.32 without."}}, "optB88-vdW": {"outcomes": {"50 to 200 °C": "no growth of PtSi", "225 to 250 °C": "self-limited growth, off the film's composition", "275 to 325 °C": "self-limited growth, off the film's composition, with solid C favoured", "350 to 475 °C": "self-limited growth, off the film's composition", "500 to 650 °C": "unlimited growth, off the film's composition, with solid C favoured"}, "°C": [100, 150, 200, 250, 300, 350, 400], "Pt in a cycle": [0, 0.024, 0, 1.0, 3.0, 3.7, 3.5], "Si in a cycle": [0, 0.012, 0, 0, 0, 0.0056, 0.034], "Pt from the precursor alone, with no sink for its carbon": [0, 0, 0, 0, 0, 0, 0], "Pt from the precursor alone, if its residues can form solids, and its carbon graphite, with no barrier": [0, 0, 0, 0, 0, 0, 0], "still_changing_in_the_last_cycle": "175 °C", "C left in broken ligands by its first dose": [21, 22, 23, 22, 20, 20, 20], "at_200_°C_where_the_cycles_give_no_growth": {"left_on_each_nm2": {"Pt*": 7.5, "Cl*": 5.1, "H*": 5.0, "CH2CHCH*": 5.0}, "most_limiting_step": "CH2CHCH2* + H* → CH3CHCH2*, in the dose and purge of Pt(CH2CHCH2)2. Its barrier on the bare face is 1.09 eV. Made ten times faster both ways, it raises the growth a few cycles later from 0.00017 to 0.00029, the most of 8 tried that pile up no residue. Over the last 20 of 200 more cycles the mean growth is 0.29 with that haste, and 0.15 without."}}, "RPBE": {"outcomes": {"50 to 200 °C": "no growth of PtSi", "225 to 250 °C": "self-limited growth, off the film's composition", "275 to 350 °C": "self-limited growth, off the film's composition, with solid C favoured", "375 to 500 °C": "self-limited growth, off the film's composition", "525 to 650 °C": "unlimited growth, off the film's composition, with solid C favoured"}, "°C": [100, 150, 200, 250, 300, 350, 400], "Pt in a cycle": [0, 0.015, 0, 0.86, 2.0, 2.9, 2.9], "Si in a cycle": [0, 0.0063, 0, 0, 0, 0, 0], "Pt from the precursor alone, with no sink for its carbon": [0, 0, 0, 0, 0, 0, 0], "Pt from the precursor alone, if its residues can form solids, and its carbon graphite, with no barrier": [0, 0, 0, 0, 0, 0, 0], "still_changing_in_the_last_cycle": "175 and 225 °C", "C left in broken ligands by its first dose": [22, 23, 21, 19, 15, 15, 15], "at_200_°C_where_the_cycles_give_no_growth": {"left_on_each_nm2": {"H*": 5.0, "CH2CHCH*": 5.0, "Pt*": 4.5}, "most_limiting_step": "CH2CHCH2* + H* → CH3CHCH2*, in the dose and purge of Pt(CH2CHCH2)2. Its barrier on the bare face is 0.97 eV. Made ten times faster both ways, it raises the growth a few cycles later from 1.3e-05 to 3.5e-05, the most of 10 tried that pile up no residue. Over the last 20 of 200 more cycles the mean growth is 0.15 with that haste, and 0.088 without."}}, "rev-vdW-DF2, if every adsorbate crowds every other": {"50 to 300 °C": "no growth of PtSi", "325 to 500 °C": "no growth of PtSi, with solid C favoured", "525 °C": "self-limited growth, off the film's composition, with solid C favoured", "550 to 575 °C": "self-limited growth, off the film's composition", "600 to 650 °C": "unlimited growth, off the film's composition, with solid C favoured"}, "rev-vdW-DF2, if a metal atom can join or leave the film with one halogen, as at a kink": {"50 to 175 °C": "no growth of PtSi", "200 to 250 °C": "self-limited growth, off the film's composition", "275 to 300 °C": "self-limited growth, off the film's composition, with solid C favoured", "325 to 450 °C": "self-limited growth, off the film's composition", "475 to 650 °C": "unlimited growth, off the film's composition, with solid C favoured"}}, "one_simulated_cycle": {"about": "Cycle 69 of rev-vdW-DF2's simulation at 300 °C, on each nm². Only the largest amounts are given.", "doses": [{"dose": "Pt(CH2CHCH2)2", "gases_given_off_less_taken_up": {"Pt(CH2CHCH2)2(g)": -4.0, "CH3CHCH2(g)": 3.5, "H2(g)": 0.96}, "left_after_its_purge": {"Pt*": 13, "Cl*": 5.1, "CH2CHCH*": 5.0, "H*": 1.7}, "change_in_solids": {"Pt(s)": 4.0}}, {"dose": "SiCl4", "gases_given_off_less_taken_up": {"H2(g)": 0.37, "CH3CHCH2(g)": 0.039}, "left_after_its_purge": {"Pt*": 13, "Cl*": 5.1, "CH2CHCH*": 5.0, "H*": 0.89}, "change_in_solids": {}}, {"dose": "H2", "gases_given_off_less_taken_up": {"H2(g)": -5.3, "CH3CHCH2(g)": 4.5}, "left_after_its_purge": {"Pt*": 13, "Cl*": 5.1, "H*": 2.5, "CH2CHCH*": 0.46}, "change_in_solids": {}}]}, "simulated_window_up_to_400_°C": {"rev-vdW-DF2": "none", "r²SCAN+rVV10": "none", "optB88-vdW": "none", "RPBE": "none", "agreement": "No functional has one.", "rev-vdW-DF2, if every adsorbate crowds every other": "none", "rev-vdW-DF2, if a metal atom can join or leave the film with one halogen, as at a kink": "none", "self-limited growth, without the window's other conditions": {"rev-vdW-DF2": "200 to 400 °C", "r²SCAN+rVV10": "250 to 400 °C", "optB88-vdW": "225 to 400 °C", "RPBE": "225 to 400 °C"}}}